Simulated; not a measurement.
{"formula": "CoGe(BO3)2", "space_group": "R-3", "property": "lattice thermal conductivity", "of": {"temperature_K": 600}, "method": {"name": "the phonons' Boltzmann equation with three-phonon, four-phonon and isotope scattering but none by spins, and wave-like tunnelling between branches, on forces from r²SCAN+U", "program": "The DFT code, phono3py 4.13 and FourPhonon 1.3, with our own scripts for the force constants", "known_error": "In our test of r²SCAN near 300 K on 44 crystals that are bonded in three dimensions, it lay typically 13% above single crystals' measured values and 50% above polycrystals', and one in ten was off by a factor of 2. None of those was a metal or a magnet, or held hydrogen."}, "notes": ["The crystal is taken as perfectly ordered, and any mixing of its elements on one kind of site, as in a solid solution, would usually lower the conductivity, and greatly if their masses differ widely.", "The conductivity is a mean over directions, for the perfect lattice as it is at 0 K, whether or not that survives to this temperature.", "The force constants were fitted to the forces in 142 randomly displaced supercells, with Born charges found by perturbation theory with PBEsol+U, on the crystal as relaxed in that, with a U of 3.32 eV on Co.", "The forces are those of the ferromagnetic state that was calculated, at 0 K. Heat that the spins carry is left out, and so is their scattering of phonons. That scattering would lower the lattice's part, above all where the spins are disordered. In our test at 300 K, MnF₂, MnO and MnTe, and NiO and Fe₂O₃ with a U, came out at 0.7 to 1.4 times their measured conductivities, but Cr₂O₃ at 3.4 times.", "The strongest bonds set the cubic forces' share, which says little of a loosely held atom.", "The carriers' medians are weighted by the heat that each mode carries, and that of the free path needn't be the product of the other two. These medians follow whichever modes still carry the heat, so more scattering can raise them.", "Branches are counted from the lowest at each wavevector.", "The phonons' mesh has 1,089 wavevectors, and a listed mode's share of the heat is that of all its equivalent wavevectors together. The modes nearest Γ also stand for the longer waves that the mesh misses, so their shares, and those of the lowest frequencies, depend on the mesh.", "Tunnelling between branches is in the conductivity, and is left out of the shares of the heat and of the medians.", "The heat capacity and the diffusivity too are the vibrations' alone.", "Wavevectors q are in the reciprocal axes of the conventional cell.", "The remaining notes are on the crystal's structure and ground state.", "In our tests on oxides, the gap in r²SCAN with a U missed measured ones by 0.5 eV on average, and was about as often too wide as too narrow.", "r²SCAN+U can choose the wrong magnetic order, or give one to a crystal that really has none."], "caution": "The crystal's structure or ground state is in some doubt; see the notes after the results.", "structure": {"cell": {"a": 4.59, "c": 14.389}, "sites": [["Co", "3a", 0, 0, 0], ["Ge", "3b", 0, 0, 0.5], ["B", "6c", 0, 0, 0.2421], ["O", "18f", 0.0243, 0.3111, 0.2439]], "relaxed_in": "r²SCAN+U (U = 2.3 eV on Co)", "starting_structure": "a calculated one from the Alexandria database"}, "values": {"conductivity_W_per_m_K": 9.0, "conductivity_by_axis_W_per_m_K": {"a": 10, "b": 10, "c": 7.1}, "isotopically_pure_conductivity_W_per_m_K": 9.2, "conductivity_in_100_nm_grains_W_per_m_K": 6.8, "conductivity_by_axis_within_one_100_nm_grain_W_per_m_K": {"a": 7.8, "b": 7.8, "c": 4.9}, "frequency_below_which_heat_is_carried_in_100_nm_grains_cm-1": {"50%": 131, "90%": 331}, "percent_of_heat_by_the_lowest_three_branches_in_100_nm_grains": 76, "lattice_thermal_diffusivity_mm2_per_s": 2.3, "isochoric_heat_capacity_MJ_per_m3_K": 3.96, "heat_carriers": {"median_free_path_nm": 21, "median_speed_km_per_s": 4.4, "median_lifetime_ps": 4.4, "percent_of_heat_capacity_that_carries_half_the_heat": 1.1}, "frequency_below_which_heat_is_carried_cm-1": {"50%": 117, "90%": 281}, "percent_of_heat_by_frequency_cm-1": {"0 to 50": 11, "50 to 100": 31, "100 to 150": 29, "150 to 200": 13, "200 to 250": 5, "250 to 300": 3, "300 to 350": 3, "350 to 400": 2, "over 400": 4}, "percent_of_heat_by_branch": {"1": 25, "2": 30, "3": 27, "4": 2, "5": 3, "6": 2, "7 to 30": 11}, "modes_that_carry_the_most_heat": [{"branch": 3, "at": "q = (1/11, 0, 0)", "equivalent_wavevectors": 6, "frequency_cm-1": 72, "speed_km_per_s": 9.2, "lifetime_ps": 12, "percent_of_heat": 5.1}, {"branch": 2, "at": "q = (1/11, 0, 0)", "equivalent_wavevectors": 6, "frequency_cm-1": 41, "speed_km_per_s": 5.4, "lifetime_ps": 25, "percent_of_heat": 3.8}, {"branch": 3, "at": "q = (0, 0, 1/3)", "equivalent_wavevectors": 2, "frequency_cm-1": 54, "speed_km_per_s": 6.9, "lifetime_ps": 38, "percent_of_heat": 3.6}, {"branch": 2, "at": "q = (1/11, 0, 1/3)", "equivalent_wavevectors": 6, "frequency_cm-1": 50, "speed_km_per_s": 4.6, "lifetime_ps": 32, "percent_of_heat": 3.2}, {"branch": 1, "at": "q = (0, 1/11, 1/3)", "equivalent_wavevectors": 6, "frequency_cm-1": 52, "speed_km_per_s": 4.7, "lifetime_ps": 24, "percent_of_heat": 2.5}, {"branch": 3, "at": "q = (0, 1/11, 1/3)", "equivalent_wavevectors": 6, "frequency_cm-1": 81, "speed_km_per_s": 7.8, "lifetime_ps": 8.3, "percent_of_heat": 2.4}, {"branch": 3, "at": "q = (1/11, 0, 1/3)", "equivalent_wavevectors": 6, "frequency_cm-1": 87, "speed_km_per_s": 8.2, "lifetime_ps": 5.7, "percent_of_heat": 1.8}, {"branch": 1, "at": "q = (1/11, 0, 1/3)", "equivalent_wavevectors": 6, "frequency_cm-1": 47, "speed_km_per_s": 4.6, "lifetime_ps": 17, "percent_of_heat": 1.7}], "heat_capacity_weighted_anharmonic_linewidth_percent_of_frequency": 1.9, "cubic_forces_at_classical_thermal_displacements_percent_of_harmonic": 17, "four_phonon_percent_of_heat_carrying_phonons_scattering": 8, "tunnelling_percent_of_conductivity": 5}, "ground_state": {"method": "r²SCAN+U", "program": "dft", "energy_above_hull_meV_per_atom": 12, "magnetic_order": "ferromagnetic", "kind_of_order_is_decided_in_this_method": false}, "notes_on_the_results": {"notes": ["The conductivity would be 8% higher without four-phonon scattering, and 1% higher in the relaxation-time approximation.", "Our own correction for the longest sound waves, which phono3py's mesh samples poorly, gives 11% of the conductivity.", "The grains' walls are taken to scatter every phonon. The conductivity in grains includes 0.48 W/(m K) of tunnelling, which was calculated again with the walls' scattering added to the modes' widths. The values by axis within one grain include tunnelling.", "Tunnelling isn't calculated again for the mean values without four-phonon scattering and with one isotope of each element, but is held at 0.48 W/(m K).", "By the fitted force constants, the lowest optical mode at Γ is 212 cm⁻¹, moving the atoms mostly along c, with 67% of its kinetic energy on Co and 29% on O; and the lowest mode of the waves that double the cell, at q = (0, 0, 3/2), is 110 cm⁻¹, moving the atoms mostly perpendicular to c, with 46% of its kinetic energy on Ge, 44% on O and 10% on B. A mode can be low because its atoms are heavy, so these shares needn't show which atom is held most loosely.", "A separate calculation of its harmonic spectrum, by frozen waves, found no imaginary mode at its own wavevectors.", "The remaining notes are on the crystal's structure and ground state.", "The magnetic order is undecided, since the lowest states are too close to rank with confidence."]}, "run_times": {"this_property": ["Drawing of randomly displaced supercells: 1 s on 4 vCPUs (Intel Xeon).", "r²SCAN+U single point, 100 runs (spin-polarised): from 11 s (40 atoms, 12 k-points) to 52 s (50 atoms, 9 k-points) on 16 vCPUs, summing to 30 min.", "r²SCAN+U single point, 46 runs (spin-polarised): from 22 s (30 atoms, 12 k-points) to 44 s (30 atoms, 18 k-points) on 4 vCPUs (AMD EPYC), summing to 24 min.", "PBEsol+U single point, 5 runs (10 atoms, spin-polarised): from 7 s (100 k-points) to 15 s (448 k-points) on 4 vCPUs (AMD EPYC), summing to 45 s.", "PBEsol+U search for the lowest filling of the orbitals, 2 runs (10 atoms, 25 k-points, spin-polarised, light settings): 3 to 10 s each on 4 vCPUs (AMD EPYC).", "PBEsol+U relaxation (10 atoms, 100 k-points, spin-polarised, 6 steps): 15 s on 4 vCPUs (AMD EPYC).", "PBEsol+U single point with band energies (10 atoms, 448 k-points, bands at 139 k-points, spin-polarised): 11 s on 16 vCPUs (AMD EPYC).", "PBEsol+U single point with band energies (10 atoms, 448 k-points, bands at 68 k-points, spin-polarised): 20 s on 4 vCPUs (AMD EPYC).", "PBEsol+U DFPT permittivity and Born charges with their ground state (10 atoms, 100 k-points, further k-points of its own for the field's response, spin-polarised): 14 s on 16 vCPUs (AMD EPYC).", "phono3py and FourPhonon, phonon Boltzmann transport with three-phonon scattering and randomly sampled four-phonon processes, after a fit of force constants to given forces (10 atoms, 1,089 three-phonon q-points): 4.0 min on 16 vCPUs (Intel Xeon).", "Together these used 11 vCPU-hours."]}}